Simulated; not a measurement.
{"formula": "La2Rh4AgSb3", "space_group": "P-4m2", "property": "electric field gradients and quadrupole couplings", "method": {"name": "r²SCAN", "program": "dft", "known_error": "In our tests on 74 crystals, 83 quadrupole couplings of various elements lay typically 10% from the measured ones, and within 25% four times in five, though small ones can be far off."}, "notes": ["The gradients are for atoms at rest. Vzz is the tensor's principal value of largest size. A coupling is the size of eQVzz/h, for the isotope's tabulated quadrupole moment Q (Stone, IAEA, INDC(NDS)-0833, 2021). A site's number counts its element's sites in the structure's order.", "Spin–orbit coupling is left out, which can move the gradients at and beside Sb. In our tests it moved some heavy elements' by next to nothing, and Bi's in Bi₂Se₃ by over half."], "caution": "Some of these results are doubtful; see the notes after them.", "structure": {"cell": {"a": 4.395, "c": 11.006}, "sites": [["La", "2g", 0, 0.5, 0.2596], ["Rh", "1a", 0, 0, 0], ["Rh", "1b", 0.5, 0.5, 0], ["Rh", "2g", 0, 0.5, 0.6382], ["Ag", "1c", 0.5, 0.5, 0.5], ["Sb", "1d", 0, 0, 0.5], ["Sb", "2g", 0, 0.5, 0.8684]], "relaxed_in": "r²SCAN", "starting_structure": "a calculated one from the Alexandria database"}, "values": {"sites": {"La": {"Vzz_1e21_V_per_m2": 4.33, "asymmetry": 0.47, "isotope": "139La", "quadrupole_coupling_size_MHz": 21.6, "highest_NQR_line_MHz": 4.52}, "Rh1": {"Vzz_1e21_V_per_m2": -3.39, "asymmetry": 0.0}, "Rh2": {"Vzz_1e21_V_per_m2": -2.03, "asymmetry": 0.0}, "Rh3": {"Vzz_1e21_V_per_m2": 6.24, "asymmetry": 0.63}, "Ag": {"Vzz_1e21_V_per_m2": 3.7, "asymmetry": 0.0}, "Sb1": {"Vzz_1e21_V_per_m2": -2.13, "asymmetry": 0.0, "Vzz_axis": "along c", "isotope": "121Sb", "quadrupole_coupling_size_MHz": 27.9, "highest_NQR_line_MHz": 8.38}, "Sb2": {"Vzz_1e21_V_per_m2": -8.03, "asymmetry": 0.35, "Vzz_axis": "along c (towards a neighbouring Rh)", "isotope": "121Sb", "quadrupole_coupling_size_MHz": 105, "highest_NQR_line_MHz": 30.9}}}, "ground_state": {"method": "r²SCAN", "program": "dft", "energy_above_hull_meV_per_atom": 0, "magnetic_order": "none"}, "notes_on_the_results": {"notes": ["By Löwdin's projections, Sb1's p orbital along the axis of Vzz holds 1.17 electrons, and the two across it 1.22 each on average; Sb2's p orbital along the axis of Vzz holds 1.15 electrons, and the two across it 1.13 each on average. These counts move charge from anions to cations, so they compare only between sites with like neighbours, and to about 0.03 electron. In our tests an imbalance of under 0.2 electron followed the gradient poorly.", "At La, Rh1, Rh2, Rh3 and Ag, a coarser mesh of k-points may change the gradient by up to a quarter, or by 0.04 × 10²¹ V/m² where it is small."]}, "run_times": {"this_property": ["r²SCAN single point with electric field gradients (10 atoms, 1,960 k-points): 36 s on 16 vCPUs (AMD EPYC).", "r²SCAN single point with electric field gradients (10 atoms, 800 k-points): 61 s on 4 vCPUs (AMD EPYC).", "r²SCAN single point (10 atoms, 384 k-points): 54 s on 4 vCPUs (AMD EPYC).", "Together these used 17 vCPU-minutes."]}}